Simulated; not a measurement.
{"property": "how strain changes a hop's barrier", "host": "quartz-type GeO2", "formula": "GeO2", "defect": "an interstitial Ti", "symbol": "Ti_i", "method": "Plane-wave PAW DFT, in a supercell of 126 sites with one k-point away from Γ, Gaussian smearing of 0.01 eV and no symmetry, at 0 K and without vibrations, dispersion or spin–orbit coupling. The starts are the lowest form and the highest saddle of the lowest path for long-range travel that a search with elastic bands had found in r²SCAN, without strain and with an older build. r²SCAN relaxed the atoms to 0.005 eV/Å without strain, and to 0.01 at each strain of the series. The saddle, to twice those forces, came from a minimum-mode search that tested its curvature and order once but not its ends, and was mostly followed by relaxations across that mode and our own Newton steps along it. HSE06, PBEsol and DD-r²SCAN each moved the atoms again, without strain. Each method has its own lattice and elastic constants, and its cutoff's middle is 570 eV in r²SCAN, 510 eV in HSE06, 510 eV in PBEsol and 570 eV in DD-r²SCAN. DD-r²SCAN is a dielectric-dependent global hybrid on r²SCAN, whose 33.9% of exact exchange is the inverse of r²SCAN's optical permittivity. Each relaxed cell was searched for lower electronic states. A strained one starts from the unstrained structure and magnetic order, so another form may come lower under strain. Dipoles come from the stress less the perfect supercell's, averaged over the defect's own symmetry. Charged formation energies have Kumagai and Oba's correction, with r²SCAN's static permittivity and its slope in the strain. Their dipoles take the band edge's own slope, in place of the program's estimated offset. A barrier is a plain difference of energies.", "known_error": "This kind missed its check against measurements. The main methods missed five measured migration volumes, all small, by 93% of their mean size on average. Only one was in a host with a gap, germanium, where r²SCAN has the right sign but over twice the size. No saddle's anisotropy was checked. A migration volume can depend on the supercell's size, mostly in oxides and Ge. In r²SCAN a larger supercell changed 13 of 77 migration volumes by over 10% and 0.5 Å³, with a median of 19% among those. Ten of them were among the 32 in oxides, and two among the five in Ge.", "definitions": "Strain and stress are positive in tension. The conventional cell's a lies along x and its b in the plane of x and y, and tensors are listed as xx, yy, zz, yz, xz and xy. The elastic dipole is minus the formation energy's slope in the strain, with the atoms' chemical potentials fixed. The relaxation volume is that energy's slope in the pressure, where 1 Å³ is 6.24 meV/GPa. It's the crystal's change of volume at a fixed number of sites. An atom's listed neighbours are only its nearest, and may leave out bonds that are over about a tenth longer. A charged defect's values depend on where its electrons go, and have the Fermi level tied to the valence band's top unless they name the conduction band. Where a strain splits either edge, dipoles and slopes take its mean. The barrier is the saddle's energy over the lowest form's, which needn't lie beside it, and leaves out the defect's formation. The migration dipole is the saddle's less the mean over the lowest form's orientations, and a positive migration volume means that pressure raises the barrier. Under biaxial strain the crystal is a film on the named plane with a free face, and under uniaxial stress a bar along the named direction with free sides, both by linear elasticity. Slopes are for the printed orientation under each equivalent plane or direction. The series takes at each sign the one that lowers the energy most, as if the defect could turn, and does so for the form and the saddle separately, so it gives the easiest copy of this hop, which needn't be enough for long-range travel. The barrier's slopes hold only while a strain splits the lowest form's orientations by less than kT.", "notes": ["This charge needn't be the stable one at a given Fermi level.", "HSE06 has no value for the saddle, since its spin was shared out differently.", "DD-r²SCAN has no value for the saddle, since its spin was shared out differently.", "At a biaxial strain of -2% in r²SCAN, the saddle may have changed its form, as its spin moved.", "At some strains the program doubted the state or energy of the saddle (replaced_spins)."], "host_crystal": {"space_group": "P3_121", "a_b_c_Å": {"r²SCAN": [4.987, 4.987, 5.675], "HSE06": [5.066, 5.066, 5.698], "PBEsol": [4.989, 4.989, 5.691], "DD-r²SCAN": [4.996, 4.996, 5.633]}, "volume_per_atom_Å3": {"r²SCAN": 13.58, "HSE06": 14.07, "PBEsol": 13.63, "DD-r²SCAN": 13.53}, "bulk_modulus_GPa": {"r²SCAN": 40, "HSE06": 37, "PBEsol": 36, "DD-r²SCAN": 39}, "elastic_constants_in_r²SCAN_GPa": {"C11": 62, "C12": 24, "C13": 25, "C33": 111, "C44": 34, "C66": 19}, "band_gap_eV": {"r²SCAN": 4.22, "HSE06": 5.51, "PBEsol": 3.38, "DD-r²SCAN": 7.84}, "gap_under_pressure_meV_per_GPa": {"r²SCAN": 41.7, "HSE06": 56.0, "PBEsol": 31.1, "DD-r²SCAN": 51.3}}, "lowest_form": {"charge": 2, "net_spin_μB": 0, "structure_in_r²SCAN": {"point_group_within_0.1_Å": "1", "in_words": "One Ti lies between the sites, with 3 O at 1.74 to 1.86 Å, 1 O at 2.03 Å and 1 O at 2.31 Å. One O has 1 Ge at 1.78 Å and 1 Ti at 1.85 Å, and lies 0.65 Å from a site of O, which in the perfect crystal has 2 neighbours at a mean 1.75 Å. One Ge lies between the sites, with 1 O at 1.82 Å and 1 O at 2.16 Å. A site of Ge, which in the perfect crystal has 4 neighbours at a mean 1.75 Å, is empty, with 3 O at 1.71 to 1.76 Å and 1 O at 1.93 Å from its middle. The host's other largest moves are O by 0.50 Å, O by 0.35 Å, O by 0.33 Å and O by 0.31 Å.", "nearest_atoms_Å": ["Ge 1.26 1.03 0.16", "Ti -1.43 -0.40 -0.21", "O 0.33 -0.73 -0.68", "O -0.97 1.39 -0.04", "O -1.48 -1.20 1.33", "O 1.04 0.60 1.91", "Ge 1.36 -2.10 -1.19", "O -1.96 -1.72 -1.66", "O -3.72 -0.42 -0.43", "O 0.54 2.95 -1.88"]}, "Bader_charges_and_volumes_in_r²SCAN": "Ti +2.29 e and 8.2 Å³; O -1.23 e and 13.7 Å³; Ge +1.42 e and 15.1 Å³; the perfect host's Ge +2.56 e and 7.6 Å³; the perfect host's O -1.28 e and 16.6 Å³", "elastic_dipole_eV": {"r²SCAN": [2.7, 5.3, 7.4, 0.9, 2.4, 1.5], "HSE06": [1.2, 5.0, 6.4, 0.3, 2.1, 1.3], "PBEsol": [2.2, 5.0, 7.3, 1.0, 2.5, 1.3], "DD-r²SCAN": [1.9, 5.4, 6.9, 0.2, 2.2, 1.4]}, "relaxation_volume_Å3": {"r²SCAN": 18.5, "HSE06": 16.3, "PBEsol": 18.8, "DD-r²SCAN": 17.6}, "relaxation_volume_with_the_Fermi_level_at_the_conduction_band_Å3": {"r²SCAN": 31.8, "HSE06": 34.2, "PBEsol": 28.7, "DD-r²SCAN": 34.1}}, "saddle": {"charge": 2, "net_spin_μB": 0, "structure_in_r²SCAN": {"point_group_within_0.1_Å": "1", "in_words": "One Ti lies between the sites, with 1 O at 1.77 Å, 3 O at 1.98 to 2.08 Å and 1 O at 2.35 Å. One O has 1 Ge at 1.77 Å, 1 Ti at 1.98 Å and 1 Ge at 2.08 Å, and lies 0.52 Å from a site of O, which in the perfect crystal has 2 neighbours at a mean 1.75 Å. One Ge lies between the sites, with 4 O at 1.74 to 1.95 Å. A site of Ge, which in the perfect crystal has 4 neighbours at a mean 1.75 Å, is empty, with 4 O at 1.68 to 1.99 Å from its middle. The host's other largest moves are O by 0.50 Å, O by 0.46 Å, O by 0.44 Å and O by 0.43 Å.", "nearest_atoms_Å": ["O 1.03 0.04 0.09", "Ti -0.38 -0.54 1.34", "Ge 0.12 -0.02 -1.44", "O -1.21 -1.01 -0.51", "O -0.67 1.51 -1.72", "O -1.58 0.74 1.61", "O 1.70 -0.08 -2.58", "O -1.41 -1.90 2.49", "Ge 1.58 1.07 1.80", "O 1.31 -0.34 2.97", "O 0.63 -2.83 1.22"]}, "Bader_charges_and_volumes_in_r²SCAN": "Ti +2.06 e and 8.5 Å³; O -1.23 e and 13.6 Å³; Ge +2.15 e and 9.6 Å³", "elastic_dipole_eV": {"r²SCAN": [-0.2, 0.4, 6.7, -2.1, -4.9, 1.4], "PBEsol": [-0.9, -0.2, 5.7, -1.5, -4.9, 0.9]}, "relaxation_volume_Å3": {"r²SCAN": 5.0, "PBEsol": 2.1}, "relaxation_volume_with_the_Fermi_level_at_the_conduction_band_Å3": {"r²SCAN": 18.3, "PBEsol": 12.1}}, "hop": {"largest_moves_between_its_ends": "Ti by (0.7, 0.4, 0.9) Å, Ge by (0.2, -0.1, 1.1) Å and Ge by (-0.2, 0.8, -0.5) Å", "barrier_eV": {"r²SCAN": 2.3, "PBEsol": 2.12}, "migration_dipole_eV": {"r²SCAN": [-4.3, -3.6, -0.7, -2.1, -4.9, 1.4], "PBEsol": [-4.6, -3.9, -1.7, -1.5, -4.9, 0.9]}, "migration_volume_Å3": {"r²SCAN": -13.6, "PBEsol": -16.9}, "slopes_of_the_barrier": {"meV_per_%_of_biaxial_strain": {"(0 0 1)": {"r²SCAN": 75, "PBEsol": 77}}, "meV_per_%_of_strain_under_uniaxial_stress": {"[1 0 0]": {"r²SCAN": 30, "PBEsol": 30}, "[1 1 0]": {"r²SCAN": 7, "PBEsol": 13}, "[0 1 0]": {"r²SCAN": 39, "PBEsol": 34}}}, "classical_rates_with_an_assumed_prefactor_of_1e13_per_s": {"at_400_°C": {"log10_of_hops_per_s": {"r²SCAN": -4.2, "PBEsol": -2.8}, "factor_at_1_GPa_of_pressure": {"r²SCAN": 4.3, "PBEsol": 6.1}, "range_of_the_methods_in_decades": 1.4}}}, "agreement_of_the_methods": "Each of the defect's volumes and slopes has 2 to 4 methods. Of the 9 that aren't close to zero, they agree on every sign, and their range is a median 16% of the largest size.", "series_in_r²SCAN": {"hydrostatic_pressure": {"volume_change_%": [-1.5, 0.0, 1.5], "pressure_GPa": [0.62, 0.0, -0.58], "lowest_form": {"mean_distance_from_Ti_to_its_3_nearest_O_Å": [1.814, 1.814, 1.814]}, "saddle": {"mean_distance_from_Ti_to_its_2_nearest_O_Å": [1.871, 1.873, 1.876]}, "barrier_eV": [2.249, 2.3, 2.35]}, "biaxial_strain_on_(0 0 1)": {"strain_%": [-2.0, -1.0, 0.0, 1.0, 2.0], "stress_GPa": [-1.6, -0.77, 0.0, 0.72, 1.4], "volume_change_per_unit_strain": 1.54, "lowest_form": {"mean_distance_from_Ti_to_its_3_nearest_O_Å": [1.812, 1.813, 1.814, 1.815, 1.816]}, "saddle": {"mean_distance_from_Ti_to_its_2_nearest_O_Å": [1.872, 1.873, 1.873, 1.876, 1.878]}, "barrier_eV": [2.149, 2.222, 2.3, 2.376, 2.455]}, "uniaxial_stress_along_[1 0 0]_unless_another_is_named": {"strain_%": [-1.0, 0.0, 1.0], "stress_GPa": [-0.51, 0.0, 0.51], "volume_change_per_unit_strain": 0.52, "lowest_form": {"direction": ["[1 0 0]", null, "[1 1 0]"], "mean_distance_from_Ti_to_its_3_nearest_O_Å": [1.814, 1.814, 1.815]}, "saddle": {"direction": ["[0 1 0]", null, "[1 1 0]"], "mean_distance_from_Ti_to_its_2_nearest_O_Å": [1.872, 1.873, 1.873]}, "barrier_eV": [2.28, 2.3, 2.332]}}, "run_times": ["r²SCAN relaxation and search for lower states of the perfect supercell, in the DFT code (126 atoms): 163 s on 8 vCPUs (AMD EPYC).", "r²SCAN relaxation and search for lower states, in the DFT code (127 atoms): 264 s on 8 vCPUs (Intel Xeon).", "r²SCAN relaxations and searches for lower states under strain of the perfect supercell, in the DFT code, 5 runs (126 atoms): 282 to 510 s each on 8 vCPUs (AMD EPYC).", "r²SCAN relaxations and searches for lower states under strain, in the DFT code (127 atoms): 988 s on 8 vCPUs (AMD EPYC).", "r²SCAN saddle search and search for lower states, in the DFT code (127 atoms): 5,205 s on 8 vCPUs (Intel Xeon).", "r²SCAN saddle searches and searches for lower states under strain, in the DFT code (127 atoms): 15,564 s on 8 vCPUs (AMD EPYC 9755).", "HSE06 relaxation and search for lower states of the perfect supercell, in the DFT code (126 atoms): 28 s on one H200.", "HSE06 relaxation and search for lower states, in the DFT code (127 atoms): 27 s on one H100.", "HSE06 saddle search and search for lower states, in the DFT code (127 atoms): 365 s on one H100.", "PBEsol relaxation and search for lower states of the perfect supercell, in the DFT code (126 atoms): 83 s on 8 vCPUs (AMD EPYC).", "PBEsol relaxation and search for lower states, in the DFT code (127 atoms): 95 s on 8 vCPUs (AMD EPYC 9755).", "PBEsol saddle search and search for lower states, in the DFT code (127 atoms): 260 s on 8 vCPUs (AMD EPYC 9755).", "DD-r²SCAN relaxation and search for lower states of the perfect supercell, in the DFT code (126 atoms): 34 s on one H200.", "DD-r²SCAN relaxation and search for lower states, in the DFT code (127 atoms): 42 s on one H100.", "DD-r²SCAN saddle search and search for lower states, in the DFT code (127 atoms): 507 s on one H100."]}